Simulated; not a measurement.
{"formula": "MgSe", "space_group": "R3m", "property": "surface energy and band edges", "of": {"face": "(0 1 -1 2)", "terminations": ["half a plane of Mg, with Se at 0.59 Å beneath it as cut", "half a plane of Mg, with Se at 0.98 Å and Se at 1.37 Å beneath it as cut"]}, "method": {"name": "r²SCAN+rVV10 on a slab, with HSE06 for the band edges that are marked so", "program": "dft", "known_error": "In our tests on ten faces, ionisation energies were on average 0.4 eV off in HSE06 and 0.8 in r²SCAN, and up to 1.1 and 1.7 too low (MgO), and seven faces' affinities 0.3 and 0.4 eV off on average, and up to 0.9 and 1.2; the surface energy is untested."}, "notes": ["The band edges are the crystal's own, and leave out the face's states in the gap, which either side may hold.", "The cut leaves half of one plane on each side, and a face that ends in a whole plane can have very different values.", "The cut breaks 9.1 Mg–Se (2.56 to 2.57 Å) bonds per nm², for the two new faces together.", "The slab's two sides differ, so its energy and stress are their means, and any pair of numbers is in the order of the terminations.", "The slab is bare and stoichiometric. A learned potential (PET-OMat) chose its cut and starting positions, from which r²SCAN+rVV10 relaxed it, with its middle held. A reconstruction may have been missed.", "The remaining notes are on the crystal's structure and ground state.", "The gap in r²SCAN+rVV10 is typically 20 to 30% too narrow, by our tests."], "caution": "Some of these results are doubtful; see the notes after them.", "structure": {"cell": {"a": 4.202, "c": 30.66}, "sites": [["Mg", "3a", 0, 0, 0], ["Mg", "3a", 0, 0, 0.2218], ["Mg", "3a", 0, 0, 0.4443], ["Se", "3a", 0, 0, 0.0838], ["Se", "3a", 0, 0, 0.3058], ["Se", "3a", 0, 0, 0.5281]], "relaxed_in": "r²SCAN+rVV10", "starting_structure": "a calculated one from the Alexandria database", "slab": {"atoms": 72, "thickness_A": 21.2, "surface_cell": {"a": 8.4, "b": 10.5, "gamma": 90.0}}}, "values": {"mean_surface_energy_J_per_m2": 0.75, "ionisation_energy_eV": [7.33, 6.69], "electron_affinity_eV": [4.01, 3.37], "ionisation_energy_hse06_eV": [7.64, 6.99], "electron_affinity_hse06_eV": [3.96, 3.32], "filled_surface_states_above_valence_top_eV": 0.92, "mean_tensile_surface_stress_averaged_over_directions_N_per_m": 0.1, "outer_atoms_move_out_from_slab_middle_A": [{"Mg": -2.25}, {"Mg": -0.89}]}, "ground_state": {"method": "r²SCAN+rVV10", "program": "dft", "energy_above_hull_meV_per_atom": 20, "magnetic_order": "none"}, "notes_on_the_results": {"notes": ["Relaxing forms new Mg–Se bonds of 2.64 Å in place of severed ones.", "It moves Mg atoms by up to 2.5 Å, so the values are of a face that has rearranged, and may no longer end as it was cut.", "The surface energy isn't converged with thickness: a thinner slab gives 0.84 J/m².", "The remaining notes are on the crystal's structure and ground state.", "The crystal lies 20 meV per atom above another structure of this formula, a measured one (COD 9008673) in space group Fm-3m."]}, "run_times": {"this_property": ["The learned potential PET-OMat, first guess at the structure, which DFT may not use (6 atoms): 10 s on 4 vCPUs (AMD EPYC).", "The learned potential PET-OMat, screening and relaxations of candidate slabs, 4 runs (at most 128 atoms): from 62 s (1 face) to 6.9 min (14 faces) on 16 vCPUs, summing to 10 min.", "r²SCAN+rVV10 relaxation in a fixed cell, 6 runs (cell with vacuum): from 23 s (30 atoms, 8 k-points, 5 steps) to 3.0 min (72 atoms, 4 k-points, 11 steps) on 16 vCPUs (AMD EPYC), summing to 5.8 min.", "r²SCAN+rVV10 single point, 17 runs: from 16 s (30 atoms, 6 k-points, cell with vacuum) to 3.4 min (72 atoms, 42 k-points, cell with vacuum) on 16 vCPUs (AMD EPYC), summing to 15 min.", "r²SCAN+rVV10 single point, 6 runs: from 9 s (6 atoms, 72 k-points) to 34 s (30 atoms, 6 k-points, cell with vacuum) on 4 vCPUs (AMD EPYC), summing to 2.0 min.", "r²SCAN+rVV10 single point with band energies, 3 runs (cell with vacuum): from 65 s (48 atoms, 6 k-points, bands at 17 k-points) to 2.2 min (72 atoms, 6 k-points, bands at 14 k-points) on 16 vCPUs (AMD EPYC), summing to 4.4 min.", "r²SCAN+rVV10 single point with band energies, 2 runs (6 atoms, bands at 1 k-point): 6 s (49 k-points) and 6 s (50 k-points) on 4 vCPUs (AMD EPYC).", "HSE06 single point, 4 runs: from 8 s (6 atoms, 49 k-points) to 2.1 min (48 atoms, 4 k-points, cell with vacuum) on 16 vCPUs (AMD EPYC), summing to 4.2 min.", "Together these used 11 vCPU-hours.", "These runs were for 5 cuts of its faces together."]}}